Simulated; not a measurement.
{"what": "The least recoil energy that knocks HfCl off a surface, as in sputtering and in the ion step of plasma atomic layer etching", "surface": "amorphous HfO₂ with 6.7 OH per nm², then modified (OH replaced by Cl: 8 in the cell, or 6.7 per nm²)", "kick": "It's given to the group HfCl, led by its Hf, with ligands that it shared with its neighbours, along the outward normal. All its atoms get the same velocity, whereas a real collision usually hits one. Of a recoil of the Hf alone, only 83% would be the motion of the group as a whole, so its threshold could be quite different.", "series": "Other records change the material, its ending, the modifier, its coverage, the kicked atoms or the angle.", "method": "Born–Oppenheimer molecular dynamics in plane-wave PAW DFT, with r²SCAN in VASP, a cutoff of 400 eV and no dipole correction. It has Γ alone, Gaussian smearing of 0.08 eV, whose free energy it follows, and the PAW files Cl, H, Hf_pv and O.", "search": "The kicked atoms are given one common velocity, and the rest start still, at 0 K. Velocity Verlet moves them on VASP's forces, with no thermostat and a time step that keeps each move under about 0.1 Å. As bonds stretch, the electrons are solved again from spin-polarised starts, and a lower state is taken. A trial near the threshold then goes back to about where that state became the lower. The energy that it still gains is added to the outward motion of the kicked atoms and their ligands. A trial ends once the leading atom has turned back, or has come clear, with whatever it carries, by 2.5 Å more than the covalent radii's sum and at least 4 Å, or by 0.8 Å less once it's over the whole slab and pulled by under 0.2 eV/Å. One that does neither in 1.6 ps or 700 steps, or that nears the slab's next image, counts as not leaving. One that is clear counts as leaving if it has energy to spare. That is its kinetic energy along the normal, less the binding that remains and the numerical drift of the total energy, of which a hot molecule, or one with atoms that weren't kicked, is charged only its rise's share. The binding comes from the slab and the fragment calculated apart, each neutral and as it stands. Kicks are tried until one that takes it off and one that doesn't lie within 6%. That assumes that a stronger kick never does less, which can fail where the atom runs into others or can take them with it. Where that seemed likely, a weaker kick was tried too.", "limits": "This is one site and one direction, and counts only the first flight. What leaves is taken to be neutral, and the electrons stay in their lowest state that was found. Their total spin is free to change, which a real flight may be too quick for, and would then cost more. There are no vibrations, which would spread the threshold, and no spin–orbit coupling, which would lower it for a heavy open-shell atom. It isn't the ion energy at which sputtering begins, since an ion passes on only part of its energy, and that has to be turned outwards.", "check_against_measurements": "Three thresholds in r²SCAN were checked against electron-beam damage. A threshold's largest part is the energy to free an atom, which was checked by 24 elements' cohesive energies, without zero-point or spin–orbit terms. In r²SCAN those are a mean of 0.36 eV (6%) off, and the differences between elements 0.51 eV (25%), of which 94% have the right sign. The three thresholds meet the marks that were set beforehand, and those differences miss theirs, of 20%. Neither check has a surface of this sort, so it's unchecked.", "slab": "Hf₂₈Cl₈H₆O₅₅, over 119 Å². The slab was cut from a glass that the learned potential PET-MAD-S 1.6 quenched from the melt, and that r²SCAN+rVV10 relaxed to zero stress. Its lower part is held, and carries three split water molecules. That potential placed the water, and annealed the slab, and r²SCAN+rVV10 then chose among several forms. Of the surface before its modification: This is one patch of 1.2 nm² of one glass, whose sites differ from each other and from other patches'. The modified layer is the lowest, in r²SCAN+rVV10 in our DFT code, of those that learned potentials proposed after 10,461 trial structures. A plasma leaves a layer that is less ordered, and often thicker. Its lattice is r²SCAN+rVV10's, from our DFT code. Its free atoms were relaxed in r²SCAN in VASP, to a largest force of 0.04 eV/Å.", "threshold_in_r²SCAN": {"eV": 21.5, "between_eV": [21.14, 22.3], "found": "where the spare energy vanishes, by interpolation", "the_Hf_leaves_just_above_it_as": "HfCl₂O"}, "the_kicked_atoms": {"about": "In r²SCAN, before the kick. Bonds are judged by distance, up to 1.25 times the covalent radii's sum, but none is counted between a compound's cations, and only one for an H on a non-metal. Bader's charges scatter by about 0.1 e between like atoms.", "kicked_mass_Da": 213.9, "depth_of_the_Hf_under_the_highest_atom_Å": 4.17, "bonds_to_the_rest_Å": {"Hf–O": [1.94, 2.03, 2.04, 2.24], "Hf–Cl": [2.66], "Cl–Hf": [2.53]}, "bonds_within_the_group_Å": {"Hf–Cl": [2.5]}, "in_the_way": "Going straight, a kicked Hf would pass 2.91 Å from Hf 63. They're 3.42 Å apart at rest, and their covalent radii sum to 3.50. So it probably has to squeeze past, and the threshold may not be a measure of its bonds alone.", "Bader_charges_e": {"the_kicked_Hf": 2.53, "the_whole_group": 1.91, "mean_of_the_atoms_that_hold_it": {"Cl": -0.67, "Hf": 2.48, "O": -1.29}}, "the_slab's_gap_on_these_k_points_eV": 4.23}, "frozen_removal_energy": {"about": "The energy to take the kicked atoms far away with every atom frozen, theirs and the slab's, as single points on the r²SCAN structure. The slab and the free atoms are each neutral, and each the lowest that a few starting spins led to. The other methods start from r²SCAN's electronic states, and only rVV10 has long-range dispersion. Nothing relaxes, so it's more than a desorption energy.", "eV": {"r²SCAN": 19.76, "r²SCAN+rVV10": 20.23, "PBEsol": 19.71, "RPBE": 17.2, "HSE06": 19.58}, "the_methods": "agree that it costs energy", "spread_eV": 3.02, "spread_%_of_r²SCAN's": 15.3, "moments_in_r²SCAN_μB": {"free HfCl": 1, "the slab that is left": 3.0}}, "trials_in_r²SCAN": [{"kick_eV": 21.14, "outcome": "HfCl₂O comes clear, but would fall back", "after_fs": 491, "steps_calculated": 200, "highest_rise_of_the_group's_centre_Å": 6.85, "binding_that_remains_eV": 0.1, "spare_eV": -0.11, "drift_of_the_total_energy_%_of_the_kick": 5.1}, {"kick_eV": 22.3, "outcome": "HfCl₂O leaves", "after_fs": 464, "steps_calculated": 199, "highest_rise_of_the_group's_centre_Å": 7.29, "binding_that_remains_eV": 0.05, "spare_eV": 0.3, "drift_of_the_total_energy_%_of_the_kick": 4.3}, {"kick_eV": 23.14, "outcome": "HfCl₂O leaves", "after_fs": 445, "steps_calculated": 196, "highest_rise_of_the_group's_centre_Å": 7.64, "binding_that_remains_eV": 0.04, "spare_eV": 0.64, "drift_of_the_total_energy_%_of_the_kick": 4.3}, {"kick_eV": 26.51, "outcome": "HfCl₂O leaves", "after_fs": 383, "steps_calculated": 196, "highest_rise_of_the_group's_centre_Å": 8.3, "kinetic_energy_along_the_normal_eV": 2.99, "binding_that_remains_eV": 0.17, "spare_eV": 2.51, "gained_by_changes_of_spin_state_eV": 0.02, "drift_of_the_total_energy_%_of_the_kick": 2.5}, {"kick_eV": 27.97, "outcome": "HfCl₂O leaves", "after_fs": 315, "steps_calculated": 173, "highest_rise_of_the_group's_centre_Å": 7.52, "kinetic_energy_along_the_normal_eV": 3.52, "binding_that_remains_eV": 0.15, "spare_eV": 3.04, "gained_by_changes_of_spin_state_eV": 0.01, "drift_of_the_total_energy_%_of_the_kick": 2.5}], "the_slowest_flight_that_left": {"about": "In r²SCAN, after the kick of 22.3 eV. The rise, the kinetic energy and the pull are along the normal, for the centre of mass of the kicked atoms with any ligands that hung on them, less any that have broken away. Their moment is that within the PAW spheres, which hold only part of it.", "columns": ["fs", "rise_Å", "kinetic_energy_eV", "the_cell's_potential_energy_eV", "pull_back_eV_per_Å", "moment_μB"], "rows": [[13.19, 0.58, 20.13, 1.98, 6.35, 0.0], [23.95, 1.02, 17.03, 4.1, 7.27, 0.0], [37.95, 1.54, 13.63, 5.92, 5.36, 0.0], [53.25, 2.05, 11.38, 7.62, 4.51, 0.0], [68.46, 2.51, 8.83, 7.66, 6.16, 0.0], [88.29, 3.02, 6.11, 8.56, 3.85, 0.0], [111.92, 3.55, 5.15, 11.56, 2.24, 0.0], [136.77, 4.03, 3.12, 12.53, 4.22, 0.0], [169.81, 4.51, 1.53, 11.07, 3.03, 0.0], [210.05, 5.0, 2.36, 11.96, -1.84, 0.0], [245.64, 5.51, 1.45, 13.24, 5.02, 0.0], [301.34, 6.02, 0.77, 15.31, 0.08, 0.0], [368.21, 6.51, 0.96, 16.05, -2.41, 0.0], [421.25, 7.02, 0.78, 14.8, 4.06, 0.0]], "hardest_pull_eV_per_Å": 7.3, "at_a_rise_of_Å": 0.93, "as_HfCl₂O_comes_clear": {"angle_from_the_normal_deg": 32, "kinetic_energy_of_its_sideways_motion_eV": 0.28, "kinetic_energy_of_its_rotation_and_vibration_eV": 1.83, "kinetic_energy_of_the_slab_eV": 5.49, "largest_move_of_an_atom_of_the_slab_Å": 4.03}}, "tests_of_the_method": {"The frozen removal energy in r²SCAN on a shifted 2×2 mesh": {"eV": 19.79, "difference_eV": 0.02, "difference_%": 0.1}}, "structure": {"about": "In Å, with atoms counted from 0.", "cell": [[11.045, 0.0, 0.0], [-0.301, 10.819, 0.0], [0.0, 0.0, 27.6]], "symbols": ["O", "O", "O", "Hf", "Hf", "O", "O", "O", "Hf", "O", "Hf", "Hf", "O", "O", "O", "O", "O", "Hf", "O", "Hf", "Hf", "O", "O", "O", "O", "O", "O", "Hf", "O", "O", "Hf", "O", "Hf", "Hf", "O", "Hf", "O", "O", "O", "Hf", "O", "H", "H", "O", "H", "H", "O", "H", "H", "O", "Hf", "O", "O", "O", "O", "O", "Hf", "Hf", "O", "O", "Hf", "O", "O", "Hf", "O", "O", "O", "O", "Hf", "O", "Hf", "O", "Hf", "O", "O", "O", "O", "Hf", "Hf", "Hf", "Hf", "O", "O", "O", "Hf", "O", "O", "Hf", "O", "Cl", "Cl", "Cl", "Cl", "Cl", "Cl", "Cl", "Cl"], "positions": [[4.261, 1.958, 4.916], [9.528, 8.735, 4.066], [10.165, 4.413, 4.75], [1.026, 4.792, 4.981], [-0.088, 9.996, 4.558], [4.146, 7.474, 2.655], [6.901, 8.256, 4.61], [1.971, 3.436, 3.627], [3.057, 7.979, 4.209], [5.046, 4.194, 6.951], [2.333, 1.742, 4.914], [5.618, 2.347, 6.356], [9.872, 0.572, 5.287], [7.57, 2.533, 5.751], [1.544, 9.102, 3.87], [0.983, 5.385, 6.872], [2.018, 6.307, 4.3], [8.725, 8.243, 5.782], [9.403, 6.454, 6.39], [8.717, 4.309, 6.109], [5.617, 9.168, 6.042], [10.53, 9.066, 6.431], [4.279, 2.08, 8.061], [5.564, 0.263, 6.567], [1.72, 0.124, 5.932], [3.958, 7.954, 6.117], [6.887, 7.56, 6.973], [8.797, 1.012, 6.78], [7.66, 9.826, 6.836], [9.74, 2.813, 7.216], [-0.152, 6.857, 7.828], [7.726, 4.499, 7.956], [0.732, 10.249, 7.7], [0.517, 3.438, 7.92], [1.548, 3.061, 6.13], [6.206, 5.764, 7.69], [1.466, 8.172, 7.661], [6.846, 1.814, 8.203], [5.192, 9.052, 8.168], [3.387, 7.977, 8.179], [6.962, 5.309, 5.578], [6.879, 6.044, 4.958], [6.892, 8.544, 3.691], [1.034, 0.885, 3.479], [0.503, 1.544, 3.021], [2.618, 3.776, 3.006], [4.565, 9.685, 4.312], [4.377, 10.627, 4.22], [3.936, 6.808, 2.0], [4.163, 6.149, 8.362], [4.048, 3.942, 8.829], [9.347, 8.078, 8.73], [9.978, 0.183, 8.252], [10.31, 5.095, 8.643], [5.802, 4.347, 9.612], [2.819, 10.208, 8.564], [5.228, 0.347, 8.638], [7.327, 8.687, 8.722], [0.989, 1.473, 8.316], [3.817, 2.881, 10.759], [7.441, 3.189, 9.582], [-0.012, 3.156, 10.024], [0.395, 6.936, 9.995], [4.667, 5.384, 13.249], [6.722, 6.856, 9.392], [0.454, 9.841, 9.738], [4.47, 0.245, 10.552], [6.7, 10.439, 9.504], [10.77, 1.071, 9.993], [8.319, 4.702, 10.763], [10.327, 5.129, 10.623], [8.841, 1.774, 10.223], [2.335, 10.194, 10.608], [2.095, 4.076, 9.239], [6.483, 1.847, 10.922], [7.862, 8.626, 10.828], [2.921, 8.166, 10.272], [9.992, 8.552, 10.629], [7.474, 6.543, 11.2], [7.896, 0.238, 11.122], [4.808, 1.696, 11.953], [1.67, 1.164, 10.899], [9.527, 10.473, 11.223], [0.979, 5.053, 11.714], [1.806, 3.202, 11.177], [9.459, 6.795, 11.581], [3.597, 5.52, 11.531], [2.092, 6.734, 11.442], [6.161, 6.4, 12.602], [3.127, 10.719, 13.124], [2.938, 7.161, 13.761], [6.741, -0.015, 13.241], [3.038, 3.176, 13.522], [4.888, 5.461, 15.616], [-0.196, 2.51, 12.74], [0.711, 8.758, 12.473], [6.209, 3.405, 13.306]], "held_atoms": [0, 1, 2, 3, 4, 5, 6, 7, 8, 9, 10, 11, 12, 13, 14, 15, 16, 17, 18, 19, 20, 21, 22, 23, 24, 25, 26, 27, 28, 29, 30, 31, 32, 33, 34, 35, 36, 37, 38, 39, 40, 41, 42, 43, 44, 45, 46, 47, 48], "kicked_atoms": [87, 90], "direction_of_the_kick": [0, 0, 1], "moves_of_over_0.2_Å_by_the_end_of_the_trial_at_22.3_eV": {"O 52": [-0.24, 0.11, 0.16], "O 59": [-0.15, 0.1, 0.27], "O 61": [-0.19, 0.11, 0.51], "O 62": [-0.24, 0.22, -0.09], "Hf 63": [1.72, 0.43, 1.53], "O 64": [0.21, -0.04, 0.06], "O 66": [-0.14, 0.2, -0.05], "O 67": [-0.09, 0.04, 0.21], "Hf 68": [-0.27, 0.02, 0.07], "Hf 70": [0.2, 0.34, 0.08], "O 71": [-0.16, 0.1, 0.19], "O 73": [-0.15, -0.12, 0.11], "O 74": [-0.1, 0.18, 0.2], "O 76": [0.15, 0.17, -0.02], "Hf 78": [0.12, -0.06, 0.15], "Hf 79": [-0.18, 0.09, 0.23], "Hf 80": [-0.19, 0.03, 0.19], "O 81": [-0.33, 0.0, 0.13], "O 82": [-0.08, 0.07, 0.25], "O 83": [1.15, -0.42, 5.82], "Hf 84": [-0.13, -0.15, 0.26], "O 85": [0.05, 0.2, 0.19], "O 86": [1.25, 1.29, 3.61], "Hf 87": [-0.79, -1.03, 7.25], "O 88": [0.54, -0.32, 0.3], "Cl 89": [-0.07, -0.2, -0.01], "Cl 90": [-0.77, -2.03, 7.44], "Cl 91": [-0.14, 0.21, 0.2], "Cl 92": [-1.3, -0.32, 0.39], "Cl 93": [2.51, 1.69, 0.83], "Cl 94": [1.38, 2.78, -0.54], "Cl 95": [1.64, -1.14, 5.53], "Cl 96": [-0.89, -0.27, 0.67]}}, "run_times": ["r²SCAN relaxation in VASP (97 atoms): 701 s on 16 vCPUs (AMD EPYC).", "single point in VASP (r²SCAN), 9 runs (93 to 97 atoms): 478 to 2,553 s each on 16 vCPUs (AMD EPYC, Intel Xeon).", "single points of a free atom or molecule in VASP, in several spin states (r²SCAN), 6 runs (2 to 4 atoms): 122 to 224 s each on 16 vCPUs (AMD EPYC, Intel Xeon).", "a leg of a r²SCAN trajectory in VASP, 30 runs (97 atoms): 904 to 5,465 s each on 16 vCPUs (AMD EPYC, Intel Xeon).", "single points in VASP (r²SCAN, r²SCAN+rVV10, PBEsol, RPBE), 2 runs (95 to 97 atoms): 461 to 2,361 s each on 16 vCPUs (AMD EPYC).", "single points of a free atom or molecule in VASP, in several spin states (r²SCAN, r²SCAN+rVV10, PBEsol, RPBE) (2 atoms): 235 s on 16 vCPUs (AMD EPYC).", "r²SCAN single point in VASP, with Bader's charges by critic2 (97 atoms): 136 s on 16 vCPUs (AMD EPYC).", "single points in VASP (r²SCAN, HSE06), 2 runs (95 to 97 atoms): 1,170 to 3,481 s each on 16 vCPUs (AMD EPYC, Intel Xeon).", "single points of a free atom or molecule in VASP, in several spin states (r²SCAN, HSE06) (2 atoms): 157 s on 16 vCPUs (Intel Xeon)."]}